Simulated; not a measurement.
{"series": "Ions by the loss of L from BH2L (L neutral), in the gas", "what_changes": "the ligand L", "about": "These values are gathered from the members' own records, and the series may have further members that aren't given here. A pair of members is compared in the methods that have both. The methods disagree on it if two put it in opposite orders, each by more than any stated margin, and it's otherwise too close to tell if one is within that margin. Signs are counted likewise. A percentage is null where the mean size is within the margin. Agreement between methods doesn't show that they're right.", "quantities": [{"quantity": "the threshold at 0 K of dissociative ionisation, in eV", "methods_and_checks": ["A threshold is the least energy that an electron has to bring for the parts at rest, with no barrier or resonance calculated, and a negative one means that the step gives out energy. Single points in PySCF, in a triple-zeta basis with diffuse functions (quadruple zeta for CCSD(T)), on ωB97X-D3(BJ) structures, with a shared spin–orbit shift and, unless the value is vertical, zero-point energy. A member may never have been made. Each ion has the lowest form that any start reached. Other isomers weren't searched for, and may lie lower. The check that follows covers only the members that are marked as within it. On 16 measured thresholds of dissociative ionisation (of halomethanes, three hydrides and three carbonyls), ωB97M-V is off by a mean of 0.25 eV (2.1%), which passes the limit of 3% that was set beforehand, as do its trends."], "members": [{"member": "e⁻ + BH2(CO) → BH2⁺ + CO + 2 e⁻ (L = CO, carbonyl)", "ωB97M-V": 10.44, "PBE0-D3(BJ)": 11.0, "r²SCAN-D4": 11.15, "B2GP-PLYP-D3(BJ)": 10.41, "CCSD(T)": 10.3}, {"member": "e⁻ + BH2(PH3) → BH2⁺ + PH3 + 2 e⁻ (L = PH3, phosphine)", "ωB97M-V": 9.65, "PBE0-D3(BJ)": 10.14, "r²SCAN-D4": 10.25, "B2GP-PLYP-D3(BJ)": 9.68, "CCSD(T)": 9.68}, {"member": "e⁻ + BH2(AsH3) → BH2⁺ + AsH3 + 2 e⁻ (L = AsH3, arsine)", "ωB97M-V": 9.19, "PBE0-D3(BJ)": 9.67, "r²SCAN-D4": 9.76, "B2GP-PLYP-D3(BJ)": 9.23, "CCSD(T)": 9.25}, {"member": "e⁻ + BH2(NH3) → BH2⁺ + NH3 + 2 e⁻ (L = NH3, ammine)", "ωB97M-V": 9.45, "PBE0-D3(BJ)": 9.87, "r²SCAN-D4": 9.96, "B2GP-PLYP-D3(BJ)": 9.44, "CCSD(T)": 9.49}, {"member": "e⁻ + BH2(NMe3) → BH2⁺ + NMe3 + 2 e⁻ (L = NMe3, trimethylamine)", "ωB97M-V": 9.81, "PBE0-D3(BJ)": 10.17, "r²SCAN-D4": 10.29, "B2GP-PLYP-D3(BJ)": 9.83, "CCSD(T)": 9.93}, {"member": "e⁻ + BH2(OH2) → BH2⁺ + H2O + 2 e⁻ (L = OH2, aqua)", "ωB97M-V": 8.74, "PBE0-D3(BJ)": 9.09, "r²SCAN-D4": 9.21, "B2GP-PLYP-D3(BJ)": 8.71, "CCSD(T)": 8.75}], "agreement": {"margin": 0.05, "all methods": {"on_each_member's_sign": {"agree": 6, "disagree": 0}, "on_each_pair's_order": {"agree": 14, "disagree": 0, "too_close_to_tell": 1}}, "PBE0-D3(BJ) against ωB97M-V": {"on_each_member's_sign": {"agree": 6, "disagree": 0}, "on_each_pair's_order": {"agree": 14, "disagree": 0, "too_close_to_tell": 1}, "mean_difference": 0.443, "mean_absolute_difference_as_percent_of_the_mean_size": 4.6, "mean_absolute_difference_in_changes_between_members_as_percent_of_their_mean_size": 14.2}, "r²SCAN-D4 against ωB97M-V": {"on_each_member's_sign": {"agree": 6, "disagree": 0}, "on_each_pair's_order": {"agree": 14, "disagree": 0, "too_close_to_tell": 1}, "mean_difference": 0.557, "mean_absolute_difference_as_percent_of_the_mean_size": 5.8, "mean_absolute_difference_in_changes_between_members_as_percent_of_their_mean_size": 15.3}, "B2GP-PLYP-D3(BJ) against ωB97M-V": {"on_each_member's_sign": {"agree": 6, "disagree": 0}, "on_each_pair's_order": {"agree": 15, "disagree": 0}, "mean_difference": 0.00333, "mean_absolute_difference_as_percent_of_the_mean_size": 0.3, "mean_absolute_difference_in_changes_between_members_as_percent_of_their_mean_size": 5.3}, "CCSD(T) against ωB97M-V": {"on_each_member's_sign": {"agree": 6, "disagree": 0}, "on_each_pair's_order": {"agree": 15, "disagree": 0}, "mean_difference": 0.02, "mean_absolute_difference_as_percent_of_the_mean_size": 0.7, "mean_absolute_difference_in_changes_between_members_as_percent_of_their_mean_size": 13.8}}}, {"quantity": "the threshold at 0 K of dissociative attachment, with the electron on what remains, in eV", "methods_and_checks": ["A threshold is the least energy that an electron has to bring for the parts at rest, with no barrier or resonance calculated, and a negative one means that the step gives out energy. Single points in PySCF, in a triple-zeta basis with diffuse functions (quadruple zeta for CCSD(T)), on ωB97X-D3(BJ) structures, with a shared spin–orbit shift and, unless the value is vertical, zero-point energy. A member may never have been made. Each ion has the lowest form that any start reached. Other isomers weren't searched for, and may lie lower. Thresholds of attachment aren't checked against measurements."], "members": [{"member": "e⁻ + BH2(CO) → BH2⁻ + CO (L = CO, carbonyl)", "note": "The singlet of BH2⁻ lies too close to its triplet to be sure of its spin.", "ωB97M-V": 2.01, "PBE0-D3(BJ)": 2.16, "r²SCAN-D4": 2.12, "B2GP-PLYP-D3(BJ)": 2.06, "CCSD(T)": 1.83}, {"member": "e⁻ + BH2(PH3) → BH2⁻ + PH3 (L = PH3, phosphine)", "note": "The singlet of BH2⁻ lies too close to its triplet to be sure of its spin.", "ωB97M-V": 1.22, "PBE0-D3(BJ)": 1.31, "r²SCAN-D4": 1.22, "B2GP-PLYP-D3(BJ)": 1.33, "CCSD(T)": 1.2}, {"member": "e⁻ + BH2(AsH3) → BH2⁻ + AsH3 (L = AsH3, arsine)", "note": "The singlet of BH2⁻ lies too close to its triplet to be sure of its spin.", "ωB97M-V": 0.76, "PBE0-D3(BJ)": 0.84, "r²SCAN-D4": 0.73, "B2GP-PLYP-D3(BJ)": 0.87, "CCSD(T)": 0.78}, {"member": "e⁻ + BH2(NH3) → BH2⁻ + NH3 (L = NH3, ammine)", "note": "The singlet of BH2⁻ lies too close to its triplet to be sure of its spin.", "ωB97M-V": 1.03, "PBE0-D3(BJ)": 1.04, "r²SCAN-D4": 0.92, "B2GP-PLYP-D3(BJ)": 1.09, "CCSD(T)": 1.02}, {"member": "e⁻ + BH2(NMe3) → BH2⁻ + NMe3 (L = NMe3, trimethylamine)", "note": "The singlet of BH2⁻ lies too close to its triplet to be sure of its spin.", "ωB97M-V": 1.39, "PBE0-D3(BJ)": 1.34, "r²SCAN-D4": 1.26, "B2GP-PLYP-D3(BJ)": 1.47, "CCSD(T)": 1.46}, {"member": "e⁻ + BH2(OH2) → BH2⁻ + H2O (L = OH2, aqua)", "note": "The singlet of BH2⁻ lies too close to its triplet to be sure of its spin.", "ωB97M-V": 0.31, "PBE0-D3(BJ)": 0.26, "r²SCAN-D4": 0.18, "B2GP-PLYP-D3(BJ)": 0.36, "CCSD(T)": 0.28}], "agreement": {"margin": 0.05, "all methods": {"on_each_member's_sign": {"agree": 6, "disagree": 0}, "on_each_pair's_order": {"agree": 14, "disagree": 0, "too_close_to_tell": 1}}, "PBE0-D3(BJ) against ωB97M-V": {"on_each_member's_sign": {"agree": 6, "disagree": 0}, "on_each_pair's_order": {"agree": 14, "disagree": 0, "too_close_to_tell": 1}, "mean_difference": 0.0383, "mean_absolute_difference_as_percent_of_the_mean_size": 6.4, "mean_absolute_difference_in_changes_between_members_as_percent_of_their_mean_size": 14.1}, "r²SCAN-D4 against ωB97M-V": {"on_each_member's_sign": {"agree": 6, "disagree": 0}, "on_each_pair's_order": {"agree": 14, "disagree": 0, "too_close_to_tell": 1}, "mean_difference": -0.0483, "mean_absolute_difference_as_percent_of_the_mean_size": 7.6, "mean_absolute_difference_in_changes_between_members_as_percent_of_their_mean_size": 15.8}, "B2GP-PLYP-D3(BJ) against ωB97M-V": {"on_each_member's_sign": {"agree": 6, "disagree": 0}, "on_each_pair's_order": {"agree": 15, "disagree": 0}, "mean_difference": 0.0767, "mean_absolute_difference_as_percent_of_the_mean_size": 6.8, "mean_absolute_difference_in_changes_between_members_as_percent_of_their_mean_size": 4.7}, "CCSD(T) against ωB97M-V": {"on_each_member's_sign": {"agree": 6, "disagree": 0}, "on_each_pair's_order": {"agree": 15, "disagree": 0}, "mean_difference": -0.025, "mean_absolute_difference_as_percent_of_the_mean_size": 4.9, "mean_absolute_difference_in_changes_between_members_as_percent_of_their_mean_size": 13.3}}}]}